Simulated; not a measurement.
{"formula": "BaCa2Ga", "space_group": "Cmcm", "property": "electric field gradients and quadrupole couplings", "method": {"name": "r²SCAN", "program": "dft", "known_error": "In our tests on 74 crystals, none a known magnet or with a U, 83 quadrupole couplings lay typically 10% from the measured ones, but small ones can be far off, and in four salts with nearly degenerate d orbitals Fe's Mössbauer splittings were mostly 1.6 to 3 times too large."}, "notes": ["The gradients are for atoms at rest. Vzz is the tensor's principal value of largest size. A coupling is the size of eQVzz/h, for the isotope's tabulated quadrupole moment Q (Stone, IAEA, INDC(NDS)-0833, 2021).", "The gradients are those of the magnetic state, whose order, uneven filling of the orbitals or slight distortion can give a site a gradient or an asymmetry that the structure's symmetry forbids. Where it makes a site's atoms differ, the largest is given. An NQR line leaves out the hyperfine field of that order, which would split it."], "caution": "Some of these results are doubtful; see the notes after them.", "structure": {"cell": {"a": 5.309, "b": 13.284, "c": 8.57}, "sites": [["Ba", "4c", 0, 0.0543, 0.25], ["Ca", "8f", 0, 0.3353, 0.0475], ["Ga", "4c", 0, 0.7946, 0.25]], "relaxed_in": "r²SCAN", "starting_structure": "a calculated one from the Alexandria database"}, "values": {"sites": {"Ba": {"Vzz_1e21_V_per_m2": -10.5, "asymmetry": 0.52, "isotope": "137Ba", "quadrupole_coupling_size_MHz": 59.7, "highest_NQR_line_MHz": 31.2}, "Ca": {"Vzz_1e21_V_per_m2": 1.78, "asymmetry": 0.6, "isotope": "43Ca", "quadrupole_coupling_size_MHz": 1.76, "highest_NQR_line_MHz": 0.363}, "Ga": {"Vzz_1e21_V_per_m2": -3.89, "asymmetry": 0.78, "Vzz_axis": "along a", "isotope": "69Ga", "quadrupole_coupling_size_MHz": 16.1, "highest_NQR_line_MHz": 8.81}}}, "ground_state": {"method": "r²SCAN", "program": "dft", "energy_above_hull_meV_per_atom": 12, "magnetic_order": "ferromagnetic", "kind_of_order_is_decided_in_this_method": false}, "notes_on_the_results": {"notes": ["By Löwdin's projections, Ga's p orbital along the axis of Vzz holds 1.06 electrons, and the two across it 0.97 each on average. These counts move charge from anions to cations, so they compare only between sites with like neighbours, and to about 0.03 electron. In our tests an imbalance of under 0.2 electron followed the gradient poorly.", "At Ba and Ca, a coarser mesh of k-points may change the gradient by up to a quarter, or by 0.04 × 10²¹ V/m² where it is small.", "The remaining notes are on the crystal's structure and ground state.", "The magnetic order is undecided, since a rougher run with opposed spins, which are slight within the atomic spheres, ended near or below parallel spins and wasn't followed up. DFT often gives a metal weak moments that the real one lacks, so this one's may not be real."]}, "run_times": {"this_property": ["r²SCAN single point with electric field gradients, 2 runs (8 atoms, spin-polarised): 47 s (600 k-points) and 85 s (1,344 k-points) on 16 vCPUs (AMD EPYC).", "r²SCAN single point (8 atoms, 288 k-points, spin-polarised): 42 s on 16 vCPUs (AMD EPYC).", "Together these used 46 vCPU-minutes."]}}